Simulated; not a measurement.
{"film": "amorphous In–Ga–Zn oxide (In:Ga:Zn = 1:3:2)", "defect": "an oxygen vacancy", "method": "Plane-wave PAW DFT in VASP 6.6.1, with the potentials In_d, Ga_d_GW, Zn, O and H, at 450 eV, in a periodic amorphous cell of about 72 metal atoms, made self-consistent at the one k-point (¼, ¼, ¼). Each run begins with a rough one in PBEsol, which in a charged cell gives a BRMIX warning, as it starts from neutral atoms. Every run is a single point at a structure that r²SCAN relaxed in our DFT code, in a cell that a learned potential had quenched. A defect's structure is a minimum from a search about one site. It needn't be the lowest there, nor its charge the stable one. The cell has one defect for about 100 O, and a uniform background cancels any charge. Its O are matched to the perfect film's by the least movement, which also names any vacant site, and a distance from the defect is from the nearest of that site and its H. r²SCAN and LAK are meta-GGAs, and HSE06 is a screened hybrid. A shift is a core electron's binding energy, as XPS sees it, less its element's mean in the perfect cell. An initial-state shift has no hole, and is that of the depth of r²SCAN's 1s level, for the metals too. A shift with the hole comes from the cost in total energy of taking an electron from one atom's O 1s, In 3d, Ga 2p or Zn 2p shell and out of the cell, while the valence electrons relax, without spin, and the atoms and the other core electrons are held. That cost less the 1s level's depth is set against its mean over eight O, or two atoms of that metal, drawn at random from the perfect cell, and the difference is added to the initial-state shift. A defect's cell is aligned with the perfect one on the levels of the half of the atoms that lie furthest from the defect. The atoms described are any hydroxyl's O, the nearest metal to any H on metal and, where electrons are trapped, the nearby metal or pair of metals whose spheres gain most s electrons in r²SCAN. Beside an H, those must also match the metals that hold the electrons in our DFT code. If that leaves no O or no metal, the most changed one is added, which is that within 4 Å whose 1s level the defect moves most, up or down. In, Ga and Zn count as bonded to O within 2.65, 2.35 and 2.5 Å, and to H within 2.45, 2.2 and 2.25, and H to O within 1.3.", "film's_making": "The film is modelled by 8 cubic, periodic and stoichiometric cells of 168 atoms, with no surface and no hydrogen of their own. A learned potential cooled each from a melt, at 10 K/ps from 1,900 to 700 K, at no pressure. r²SCAN relaxed the cells to zero pressure, though a cube keeps a shear stress of about 1 GPa, and aged them: it put a vacancy (neutral, and +2) or a proton at each O, or a hydride beside each metal atom, relaxed, undid that and relaxed again, and kept any form that was over 0.04 eV lower with no O–O or metal–metal bond. A wider search can still find lower ones. A sputtered or ALD film isn't made so, and its structure may differ.", "known_errors": "An initial-state shift can have the wrong sign beside a defect: in our first 450 or so defects, r²SCAN's hole added 0.4 to 1.0 eV at a hydroxyl, and took 0.3 to 1.0 eV from a metal with trapped electrons, 0.2 ± 0.1 from a hydride's metal and 0.1 ± 0.2 from an O beside a vacancy. Beside a charged defect that was alone, with no free carriers, the shifts would be roughly 0.2 eV higher for each positive charge and lower for each negative one, which can be 100% of them, and that isn't added. The few drawn atoms leave the zero of the shifts with a hole unsure by about 0.04 eV, or 8% of a shift of 0.5 eV. In five defects' cells, a cutoff of 600 eV or four k-points moved r²SCAN's shifts by at most 0.01 eV, or 2% of their mean size. Between gases, such shifts were within about 5% of those of PySCF with all electrons, though each metal had only two or three gases. No larger cell was tried, and no second code has repeated a film.", "lab_check": "Against hydroxyls' measured O 1s shifts in eight crystalline hydroxides and oxyhydroxides, r²SCAN's were 14% (0.16 eV) off on average, mostly too small, which passes our bar of 25%. LAK's and HSE06's were 12% off. In amorphous InGaZnO₄, ZnGa₂O₄ and ZnAl₂O₄, seven separations of O 1s from a metal's line, less the same in that metal's own oxide, were 92% (0.23 eV) off in r²SCAN, which misses that bar, though the sources themselves scatter by 0.1 to 0.3 eV. The shifts of metal–metal bonds in GaSe and InSe had the right sign and were 33% too small, but are too few for a test. No shift at a vacancy or a hydride was checked.", "series": "XPS shifts: oxygen vacancies in amorphous In–Ga–Zn oxide (In:Ga:Zn = 1:3:2)", "cell": {"name": "cell 5, site 123", "atoms_with_no_defect": "In12 Ga36 Zn24 O96", "side_Å": 12.89, "film's_density_g/cm³": 5.48}, "charge": "+2", "metals_about_the_vacant_site_in_the_perfect_film": "InGa2", "atoms_within_4_Å_of_the_defect_or_described_below,_by_their_numbers_in_this_cell,_xyz_in_Å": "the vacant site: 0.00 0.00 0.00; Ga 15: 0.08 -2.18 -0.60; In 3: -1.58 -0.09 1.62; O 74: -0.96 -2.09 1.01; O 127: -1.81 1.72 0.61; O 126: 1.63 -2.14 0.60; O 113: 1.16 -1.54 -1.97; Ga 17: 2.68 -0.61 0.56; O 142: 2.15 0.65 1.80; O 125: -1.50 -2.08 -1.58; O 165: -2.00 0.91 -2.12; Ga 18: -2.73 -0.67 -1.51; Ga 34: -1.59 2.54 -1.11; O 118: 0.17 2.81 -1.55; O 144: -0.23 0.25 3.22; O 128: 3.26 0.26 -0.95; Zn 65: 2.07 0.01 -2.72; O 82: -3.61 -0.44 0.08; Ga 35: 1.57 -0.07 3.48", "atoms": [{"line": "O 1s of atom 74", "is": "the most changed O within 4 Å", "neighbours_(and_how_many_O_each_metal_has)": "Ga at 1.92 Å (4 O), Ga at 1.97 Å (4 O), In at 2.18 Å (5 O)", "from_the_defect_Å": 2.51, "in_the_perfect_film": "Ga at 1.88 Å (4 O), Ga at 1.96 Å (5 O), In at 2.20 Å (5 O), Zn at 2.37 Å (5 O)", "moved_from_there_Å": 0.18, "initial-state_shift_in_r²SCAN_eV": 0.77, "of_which_the_change_from_the_perfect_film_eV": 0.63, "shift_with_the_hole_eV": {"r²SCAN": 0.55, "LAK": 0.56, "HSE06": 0.64}}, {"line": "Ga 2p of atom 15", "is": "the most changed metal within 4 Å", "neighbours": "O at 1.86, 1.87, 1.92 and 1.96 Å; nearest metal Ga at 2.87 Å", "from_the_defect_Å": 2.26, "in_the_perfect_film": "O at 1.89, 1.89, 1.89, 1.96 and 2.03 Å; nearest metal Ga at 3.04 Å", "moved_from_there_Å": 0.39, "initial-state_shift_in_r²SCAN_eV": 0.96, "of_which_the_change_from_the_perfect_film_eV": 0.95, "shift_with_the_hole_eV": {"r²SCAN": 0.84, "LAK": 0.89, "HSE06": 0.93}}], "other_atoms_within_4_Å": {"columns": "the atom (and its neighbours), its distance from the defect in Å, its initial-state shift in r²SCAN, and the change in that from the perfect film, in eV", "rows": ["In 3 (5 O) 2.27 0.97 0.54", "O 127 (In2Ga) 2.57 0.15 0.09", "O 126 (Ga2Zn2) 2.75 0.89 0.31", "O 113 (Ga2Zn) 2.76 -0.09 0.19", "Ga 17 (4 O) 2.80 0.48 0.01", "O 142 (Ga3) 2.88 0.88 0.14", "O 125 (Ga3) 3.01 0.15 0.20", "O 165 (Ga2Zn) 3.05 0.14 -0.17", "Ga 18 (4 O) 3.19 0.32 0.11", "Ga 34 (5 O, was 4 O) 3.20 0.18 0.18", "O 118 (Ga2Zn) 3.22 0.07 -0.29", "O 144 (InGaZn) 3.24 0.09 0.09", "O 128 (InGaZn2) 3.40 0.60 -0.08", "Zn 65 (5 O, was 4 O) 3.42 0.07 -0.09", "O 82 (InGa2Zn, was Ga2Zn) 3.64 0.64 0.19", "Ga 35 (4 O) 3.81 0.38 0.11"]}, "initial-state_shifts_in_r²SCAN_of_the_cell's_95_O": {"mean_change_from_the_perfect_film_of_the_11_within_4_Å_eV": 0.12, "greatest_eV": {"here": 1.05, "at_the_same_sites_in_the_perfect_film": 1.03}, "number_over_+0.8_eV": {"here": 4, "at_the_same_sites_in_the_perfect_film": 2}}, "rough_addition_to_the_shifts_beside_the_defect_if_it_were_alone,_with_no_background_or_free_carriers,_as_a_point_charge_in_the_film's_calculated_static_permittivity_eV": 0.46, "mean_seconds_for_one_hole_on_16_vCPUs,_with_the_last_two_starting_from_r²SCAN's_orbitals": {"the start in PBEsol": 293, "r²SCAN": 510, "LAK": 483, "HSE06": 3034}, "run_times": ["r²SCAN ground state, with core levels and field gradients, in VASP, 2 runs (167 to 168 atoms): 504 to 999 s each on 16 vCPUs (AMD EPYC, Intel Xeon).", "single points with a core hole in r²SCAN, then LAK, then HSE06, in VASP, 2 runs (167 atoms): 4,258 to 4,385 s each on 16 vCPUs (AMD EPYC).", "LAK ground state, with core levels and field gradients, in VASP (167 atoms): 848 s on 16 vCPUs (AMD EPYC).", "HSE06 ground state, with core levels and field gradients, in VASP (167 atoms): 2,100 s on 16 vCPUs (Intel Xeon)."]}